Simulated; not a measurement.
{"formula": "Ca5Ir19P12", "space_group": "P-62m", "property": "Bader charges", "method": {"name": "r²SCAN, with Bader's analysis of the density", "program": "our DFT code", "known_error": "In our tests on over 100 crystals, our DFT code's and VASP's mean charges of an element differed by 0.01 e in the median, and by about 0.3 e at most, in perchlorates, where our DFT code's match a calculation with all the electrons."}, "notes": ["Sites are numbered by element in the order of the structure's list, and are given only where an element's atoms differ by 0.05 e or more.", "A Bader charge is not an oxidation state: in a salt it's usually smaller, and in an alloy it also counts how the atoms share the space.", "Our own script averages the atoms' charges, and gives any maximum of the density on a bond between two like atoms of a non-metal or metalloid to those atoms.", "Electrons between the atoms, as in an electride, count as an atom's unless the density has a maximum there.", "The values leave out spin–orbit coupling."], "values": {"mean_charges_e": {"Ca": 1.4, "Ir": -0.37, "P": 0.0}, "charges_of_unlike_sites_e": {"Ir1": -0.97, "Ir2": -0.11, "Ir3": -0.37, "Ir4": -0.4, "Ir5": -0.37, "P1": -0.04, "P2": -0.13, "P3": 0.09}, "mean_basin_volumes_Å3": {"Ca": 11.7, "Ir": 17.4, "P": 12.9}}, "structure": {"cell": {"a": 12.587, "c": 3.968}, "sites": [["Ca", "2c", "1/3", "2/3", 0], ["Ca", "3g", 0.1823, 0, 0.5], ["Ir", "1a", 0, 0, 0], ["Ir", "3f", 0.5383, 0, 0], ["Ir", "3g", 0.7132, 0, 0.5], ["Ir", "6j", 0.1808, 0.8024, 0], ["Ir", "6k", 0.1306, 0.4924, 0.5], ["P", "3f", 0.358, 0, 0], ["P", "3f", 0.8196, 0, 0], ["P", "6k", 0.1734, 0.6892, 0.5]], "relaxed_in": "r²SCAN", "starting_structure": "a measured one from the Crystallography Open Database"}, "ground_state": {"method": "r²SCAN", "program": "our DFT code", "energy_above_hull_meV_per_atom": 0, "magnetic_order": "none"}, "run_times": {"this_property": ["Our DFT code, r²SCAN single point with Bader charges (36 atoms, 208 k-points): 77 s on 16 vCPUs (AMD EPYC)."]}}